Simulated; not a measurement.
{"formula": "BiAs3", "space_group": "Pmm2", "property": "orbital make-up of the electronic states", "method": {"name": "r²SCAN+rVV10, with Löwdin's projections of the states", "program": "our DFT code", "known_error": "In our tests on 61 crystals, our DFT code and VASP agreed within 0.05 eV on a centre and 1 point on a share nine times in ten, but another choice of orbitals often changes a share by 10 to 60% of itself, and typically moves a centre by 0.1 eV, or by 0.3 for an early metal's d and 0.7 for a metal's p."}, "notes": ["Our DFT code projects the states on free atoms' orbitals, made orthogonal by Löwdin's method, and our own script averages over energy, so counts and shares are approximate.", "A shell's centre is the mean energy of the middle 80% of its filled states, over all its element's atoms, and its marks are the means around their 10% and 90% points. Its count includes its share of the bonds, so a formally empty shell has one too.", "Energies are from the Fermi level, and states are counted down to −17 eV. A shell may have gaps between its marks, so its centre is a mean and needn't be a level. Weight in a distant band can pull a mark far out, and the centre too.", "Densities of states are of both spins, and are converged to about 5%, except beside narrow peaks and in dips. Those at the Fermi level are averaged over about 0.1 eV, so beside a steep edge they take in its tail.", "The rest of the states lies in shells that aren't named, such as most elements' outer s, or in no orbital, as between the atoms.", "These states are calculated without spin–orbit coupling, which would split Bi 6p."], "caution": "The crystal's structure or ground state is in some doubt; see the notes after the results.", "values": {"filled_shells": {"Bi 6s": {"electrons_per_atom": 1.9, "centre_eV": -10.96, "lower_mark_eV": -13.5, "upper_mark_eV": -4.6}, "Bi 6p": {"electrons_per_atom": 2.7, "centre_eV": -3.83, "lower_mark_eV": null, "upper_mark_eV": -1.2}, "As 4s": {"electrons_per_atom": 1.8, "centre_eV": -10.81, "lower_mark_eV": -13.6, "upper_mark_eV": -5.1}, "As 4p": {"electrons_per_atom": 3.3, "centre_eV": -3.35, "lower_mark_eV": -8.4, "upper_mark_eV": -1.1}}, "states_at_the_fermi_level_per_eV_per_atom": 0.086, "mean_states_per_eV_per_atom_in_ranges_from_the_fermi_level": {"−1.5 to 0 eV": 0.37, "−0.3 to 0 eV": 0.15, "0 to 0.3 eV": 0.051, "0 to 1.5 eV": 0.35}, "shares_at_the_fermi_level_percent": {"As 4p": 73, "As 4s": 10, "Bi 6p": 10, "Bi 6s": 5, "the rest": 3}, "states_at_the_fermi_level_per_eV_per_atom_of_its_element": {"Bi 6s": 0.016, "Bi 6p": 0.034, "As 4s": 0.012, "As 4p": 0.084}}, "structure": {"cell": {"a": 3.883, "b": 5.741, "c": 4.525}, "sites": [["Bi", "1a", 0, 0, 0], ["As", "1b", 0, 0.5, 0.1395], ["As", "1c", 0.5, 0, 0.5769], ["As", "1d", 0.5, 0.5, 0.4944]], "relaxed_in": "r²SCAN+rVV10", "starting_structure": "a calculated one from the Alexandria database"}, "ground_state": {"method": "r²SCAN+rVV10", "program": "our DFT code", "energy_above_hull_meV_per_atom": 78, "magnetic_order": "none"}, "notes_on_the_results": {"notes": ["Part of Bi 6p lies far down, among the s bands, which pull its lower mark down to −10.3 eV, so that isn't given as a value.", "Within 1.5 eV of the Fermi level the density of states, per eV and atom and averaged over about 0.1 eV, is highest (0.68) at +1.40 eV. Within 1.5 eV of the Fermi level it is lowest (0.043) at +0.10 eV.", "The remaining notes are on the crystal's structure and ground state.", "Another structure of this formula, one from Alexandria in space group R-3m, lies 50 meV per atom below the crystal."]}, "run_times": {"this_property": ["Our DFT code, r²SCAN+rVV10 single point with density of states (4 atoms, 432 k-points, 3,060-point k-mesh for the density of states): 15 s on 16 vCPUs (AMD EPYC)."]}}